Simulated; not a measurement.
{"formula": "MnZrF6", "space_group": "C2/m", "property": "effective masses", "method": {"name": "r²SCAN+U+rVV10 without spin–orbit coupling or phonons, as the bare bands' conductivity masses, averaged over each edge's carriers at 300 K", "program": "Our DFT code and BoltzTraP2 26.3.1"}, "notes": ["A carrier's mass is the harmonic mean over directions.", "The distance to the next band is the least at one k-point, among the states within 0.1 eV of the edge.", "A density-of-states mass is that of one band with both spins which would hold as many carriers.", "The moments are held in their order, which a real crystal may have lost at 300 K. Another order, even of nearly the same energy, can halve or double a heavy mass.", "Values are capped at 50 mₑ. A heavier mass is only rough, and the interpolation's noise can make it far too light.", "These masses can depend strongly on the U, and with the same U two codes differed by a quarter in one of our tests. Real carriers in such a crystal may hop as small polarons, which are left out.", "Coordinates of k are in the reciprocal axes of the conventional cell.", "The remaining notes are on the crystal's structure and ground state.", "In our tests on five chlorides and bromides, the gap in r²SCAN with a U was up to 1.5 eV too narrow. We have tested no fluoride, whose gap may be several eV too narrow.", "r²SCAN+U+rVV10 can choose the wrong magnetic order, or give one to a crystal that really has none."], "caution": "Some of these results are doubtful; see the notes after them.", "structure": {"cell": {"a": 5.243, "b": 8.189, "c": 5.242, "beta": 101.89}, "sites": [["Mn", "2a", 0, 0, 0], ["Zr", "2d", 0, 0.5, 0.5], ["F", "4i", 0.2511, 0, 0.7445], ["F", "8j", 0.2351, 0.3425, 0.7378]], "relaxed_in": "r²SCAN+U+rVV10 (U = 1.7 eV on Mn)", "starting_structure": "a calculated one from the Alexandria database"}, "values": {"electron_mass_mₑ": 4.4, "electron_masses_by_direction_mₑ": {"at 8° from [101]": 2.8, "along b": 5.1, "at 8° from [10−1]": 8.1}, "electron_mass_within_layers_mₑ": 4.1, "electron_density_of_states_mass_mₑ": 3.9, "effective_density_of_conduction_states_at_300_K_per_cm3": 1.9e+20, "conduction_bottom_at": "zone-boundary point k = (0, 1, 0)", "distance_to_the_next_conduction_band_of_its_spin_eV": 0.06, "distance_to_the_conduction_bottom_of_the_other_spin_eV": 0.06, "hole_mass_mₑ": 2.2, "hole_masses_by_direction_mₑ": {"along [10−1]": 0.91, "along [101]": 3.8, "along b": "over 50"}, "hole_mass_within_layers_mₑ": 1.5, "hole_density_of_states_mass_mₑ": 5.2, "effective_density_of_valence_states_at_300_K_per_cm3": 3e+20, "valence_top_at": "zone-boundary point k = (0, 0, 0.5)", "distance_to_the_next_valence_band_of_its_spin_eV": 0.3, "distance_to_the_valence_top_of_the_other_spin_eV": 2.85}, "ground_state": {"method": "r²SCAN+U+rVV10", "program": "our DFT code", "energy_above_hull_meV_per_atom": 98, "magnetic_order": "ferromagnetic", "kind_of_order_is_decided_in_this_method": false}, "repeats": [{"of": "a calculation of effective masses", "report": ["Carrier masses, on the structure that our DFT code relaxed, by BoltzTraP2 on VASP's bands in r²SCAN+U+rVV10 without spin–orbit coupling, whose gap is 4.07 eV. They are averaged over the carriers in all of a band edge's valleys at 300 K, with one relaxation time. Below, k is in the reciprocal axes of the conventional cell.", "Electrons, whose edge lies at the zone-boundary point k = (0, 1, 0): 2.84 mₑ at 9° from [101], 5.18 along b and 6.48 at 9° from [10−1], with a harmonic mean of 4.29. Within the layers the mass runs from 2.84 mₑ at 9° from [101] to 6.48 at 9° from [10−1], with a harmonic mean of 3.95. Their density-of-states mass, that of one band with both spins which would hold as many carriers as all their valleys do, is 4.09 mₑ. At the edge's own wavevector, the next band of its spin lies 0.33 eV higher. Among the states within 0.1 eV of the edge, that vertical distance falls to about 0.05 eV. The other spin's edge lies about 0.06 eV higher.", "Holes, whose edge lies at the zone-boundary point k = (0, 0, 0.5): 0.97 mₑ along [10−1], 4.08 along [101] and 200 along b, with a harmonic mean of 2.33. Within the layers the mass runs from 0.97 mₑ along [10−1] to 4.08 along [101], with a harmonic mean of 1.56. Their density-of-states mass, that of one band with both spins which would hold as many carriers as all their valleys do, is 5.59 mₑ. At the edge's own wavevector, the next band of its spin lies 0.40 eV lower. Among the states within 0.1 eV of the edge, that vertical distance falls to about 0.27 eV. The other spin's edge lies about 3.02 eV lower.", "A mass over 50 mₑ is only rough, and the interpolation's noise can make it far too light.", "Each run chooses its own uniform k-mesh, which here has 480 points, so part of any difference from another run may be the mesh's.", "These masses can depend strongly on the U, and with the same U two codes differed by a quarter in one of our tests. Real carriers in such a crystal may hop as small polarons, which are left out."], "run_times": {"this_calculation": ["Our DFT code, r²SCAN+U+rVV10 single point (8 atoms, 84 k-points, spin-polarised): 11 s on 4 vCPUs (Intel Xeon).", "Our DFT code, r²SCAN+U+rVV10 single point (8 atoms, 336 k-points, spin-polarised): 11 s on 16 vCPUs (Intel Xeon).", "BoltzTraP2, band interpolation and Boltzmann transport (8 atoms, 7 bands, 658 irreducible k-points): 15 s on 4 vCPUs (AMD EPYC)."]}}], "notes_on_the_results": {"notes": ["Holes, whose edge lies at the zone-boundary point k = (0, 0, 0.5): 0.91 mₑ along [10−1], 3.77 along [101] and 170 along b, with a harmonic mean of 2.19. Within the layers the mass runs from 0.91 mₑ along [10−1] to 3.77 along [101], with a harmonic mean of 1.47. Their density-of-states mass, that of one band with both spins which would hold as many carriers as all their valleys do, is 5.18 mₑ. At the edge's own wavevector, the next band of its spin lies 0.41 eV lower. Among the states within 0.1 eV of the edge, that vertical distance falls to about 0.30 eV. The other spin's edge lies about 2.85 eV lower.", "The remaining notes are on the crystal's structure and ground state.", "Another structure of this formula, one from our own calculations in space group C2/m too but with its atoms arranged differently, lies 97 meV per atom below the crystal.", "The magnetic order is undecided, since the lowest states are too close to rank with confidence.", "The gap depends on the order: in r²SCAN+U+rVV10 and on the same k-points, another state, with opposed spins and no net moment, has a gap that is 0.24 eV wider."], "on_the_method": {"known_error": "We have no test on magnets or on bands as narrow as its electrons', whose masses depend strongly on the functional and the U, and whose real carriers often hop as small polarons."}}, "run_times": {"this_property": ["Our DFT code, r²SCAN+U+rVV10 single point with band energies, 5 runs (8 atoms, 392 k-points, spin-polarised): from 12 s (bands at 265 k-points) to 21 s (bands at 320 k-points) on 16 vCPUs (Intel Xeon), summing to 74 s.", "BoltzTraP2, band interpolation and Boltzmann transport (8 atoms, 7 bands, 658 irreducible k-points): 12 s on 4 vCPUs (Intel Xeon).", "Together these used 21 vCPU-minutes."]}}